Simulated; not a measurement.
{"formula": "As2Se2Cl", "space_group": "P-1", "property": "spin–orbit splittings at the band edges", "method": {"name": "r²SCAN with spin–orbit coupling", "program": "dft", "known_error": "In our tests on 11 semiconductors with no atom heavier than tellurium, r²SCAN's split-off energies were typically 5% under the measured ones (in Carrier and Wei, arXiv:cond-mat/0403409), while its gaps are usually too narrow, and its spin splittings have had only one test against measurement (Sakano et al., arXiv:1205.3005)."}, "notes": ["The bands, and so the gap, were made self-consistent with spin–orbit coupling, with no atom moved.", "The crystal has an inversion, which with time reversal keeps every level twofold, so no band's spins are split.", "Coordinates of k are in the reciprocal axes of the conventional cell.", "The remaining notes are on the crystal's structure and ground state.", "The gap in r²SCAN+rVV10 is typically 20 to 30% too narrow, by our tests."], "structure": {"cell": {"a": 5.543, "b": 6.893, "c": 7.946, "alpha": 79.08, "beta": 78.55, "gamma": 84.08}, "sites": [["As", "2i", 0.0483, 0.1728, 0.4229], ["As", "2i", 0.204, 0.3132, 0.9302], ["Se", "2i", 0.1644, 0.0307, 0.1665], ["Se", "2i", 0.2207, 0.5692, 0.0947], ["Cl", "2i", 0.3473, 0.7275, 0.5801]], "relaxed_in": "r²SCAN+rVV10", "starting_structure": "a calculated one from the Alexandria database"}, "values": {"r²SCAN_gap_without_the_coupling_eV": 1.69, "r²SCAN_gap_with_the_coupling_eV": 1.68, "valence_top_at": "near k = (0.43, 0.41, 0.48)", "conduction_bottom_at": "zone-boundary point k = (0.5, 0, 0)", "valence_spin_splitting_meV": 0, "valence_spin_splitting_coefficient_α_eV_Å": 0, "conduction_spin_splitting_meV": 0, "conduction_spin_splitting_coefficient_α_eV_Å": 0}, "ground_state": {"method": "r²SCAN+rVV10", "program": "dft", "energy_above_hull_meV_per_atom": 63, "magnetic_order": "none"}, "notes_on_the_results": {"notes": ["Without the coupling, neither edge is a threefold level that lies clear of the other bands, so no split-off energy is given."]}, "run_times": {"this_property": ["r²SCAN single point (10 atoms, 36 k-points): 10 s on 4 vCPUs (Intel Xeon).", "r²SCAN single point (10 atoms, 144 k-points): 7 s on 16 vCPUs (Intel Xeon).", "r²SCAN single point with band energies, 2 runs (10 atoms, 36 k-points): 9 s (bands at 60 k-points) and 11 s (bands at 129 k-points) on 16 vCPUs (Intel Xeon).", "r²SCAN single point with band energies (10 atoms, 36 k-points, bands at 30 k-points): 22 s on 4 vCPUs (Intel Xeon).", "r²SCAN+SOC single point with band energies (10 atoms, 36 k-points, with a search for the band edges over many further k-points): 20 s on 16 vCPUs (Intel Xeon).", "Together these used 15 vCPU-minutes."]}}